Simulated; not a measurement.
{"material": "amorphous SiO₂/largely crystalline HfO₂ with an oxide layer of 50% Tc and 50% Yb", "family": "dipole layers between amorphous silica and largely crystalline hafnia", "design": {"dopant": "Tc", "codopant": "Yb", "share": 50}, "added_cations_1e14_per_cm2": {"Tc": 3.63, "Yb": 3.63}, "method": "Learned potentials made this structure. NEP89 quenched the two films, and PET-MAD relaxed them, and then, with every mass set to 25 u, melted the middle of the stack at 5000 K, held it at 3200 K for 4.5 ps, cooled it to 1400 K in 9 ps and then to 100 K, and relaxed it. r²SCAN in VASP at 420 eV (PAW, Γ point, dipole correction) then relaxed it for up to 12 steps, towards 0.12 eV/Å. Atoms tagged 0 stayed where the potentials put them, and those tagged 2 moved as one body. A threshold shift is the vacuum step of a blank, which is the same stack with a layer of HfO₂, less this stack's. The learned potential is poor for open 4f shells, so it melted Lu in place of Yb, and only the DFT relaxation tells the two apart. There Yb is trivalent, with its 4f electrons held in the core, so their levels are left out of the gap. In trials with Tc alone, no chain of bonds joined the silica to the hafnia in 8 of 11 cells. The shift of such a cell is that of two separate faces with the oxide between them, and not of a bonded gate stack. Our DFT code has no PAW file of Eu, Gd or Yb with 4f in the core, so VASP calculated these cells. The undoped ones are our DFT code's.", "check_against_measurements": "This method missed its check: for six elements, differences between mean shifts were 0.32 V off, where 0.25 was allowed and predicting no change gives 0.44. That supports a large change's direction, and not its size. The other quantities are unchecked. No measured shift was compared for Tc. No measured shift was compared for Yb.", "limits": "There is no silicon channel, gate metal or fixed charge, and the layer was put at the interface by hand. The potentials have no explicit long-range electrostatics. PET-MAD's energies favour large dipoles more than r²SCAN's do, so it probably exaggerates differences between layers. The slab's free faces can set its gap. The melt's height is fixed by an assumed volume for each oxide, which the added thickness mostly repeats.", "note": "This is one small glass. Its step scatters from glass to glass by 0.6 to 1.2 V, depending on the layer, so only the mean of many is a prediction. A state's shares are of its weight inside VASP's PAW spheres, and another division would give other shares.", "zero_of_the_shifts": "The blank only adds HfO₂ to HfO₂, which should shift nothing, yet its vacuum step lies 0.26 ± 0.05 V from that of the stack with no layer, for an unknown cause. So the zero of these shifts is unsure by about that much, and those from the blank were mostly more negative than the measured ones.", "r2SCAN": {"vacuum_step_hafnia_less_silica_eV": -1.417, "slab_gap_eV": 1.5, "highest_filled_state_shares": {"O": 0.95, "Si": 0.0, "Hf": 0.05, "Tc": 0.0, "Yb": 0.0}, "lowest_empty_state_shares": {"O": 0.32, "Si": 0.0, "Hf": 0.0, "Tc": 0.6, "Yb": 0.08}, "threshold_shift_V": 0.065, "largest_force_left_eV_per_angstrom": 0.381, "dopants": {"Tc": {"effective_coordination_number": 4.14, "oxygen_bond_angstrom": 1.739, "share_of_its_oxygens_on_Si": 0.11, "share_of_its_oxygens_on_Hf": 0.28}, "Yb": {"effective_coordination_number": 4.67, "oxygen_bond_angstrom": 2.148, "share_of_its_oxygens_on_Si": 0.37, "share_of_its_oxygens_on_Hf": 0.37}}, "Si_O_Si_bridges": 43, "oxygens_on_one_Si": 10, "O_O_bonds": 0}, "structure_from_the_learned_potentials": {"cell_angstrom": [10.5, 10.5, 31.0], "elements": "O O O O Si O O Si O Si O Si O O O O O Si Si O O Si Si Si O Si O O O Si O O O Si Si O O O Si O Si O O Si O Si O O Si O O O O O Si O O O O O O Si O Si Si O O O Si O O Si O O Hf O O O O O Hf O Hf Hf O O O Hf Hf O Hf Hf O O Hf Hf O O O O O O O O O Hf O O Hf Hf O O O O O O O Hf O O O Hf Hf Hf O Hf Hf O O O Hf O O O Hf O O O Hf O Hf O Hf O O O O O Tc O O Yb O O Tc O O O O Yb Tc O O O O O Yb O O O Yb Tc", "tags": "1110101011001110101010100111111101010000011100000000000110011100111100011122121222121121222221111111221212212122121121211121112222122112211121221111111111111111111111111111", "positions_angstrom": [[3.779, 4.173, 11.639], [7.709, 8.171, 9.972], [9.91, 2.214, 12.266], [5.884, 2.443, 5.715], [2.476, 1.435, 14.363], [0.564, 1.267, 5.63], [4.821, 1.688, 12.226], [8.22, 1.629, 8.516], [8.888, 5.898, 9.28], [4.569, 5.067, 10.482], [4.979, 0.571, 7.481], [3.121, 4.092, 7.898], [6.812, 10.078, 11.802], [0.242, 8.545, 10.102], [1.177, 8.136, 12.56], [8.508, 2.124, 5.476], [9.102, 8.887, 12.095], [9.2, 8.319, 6.093], [1.36, 7.841, 9.168], [8.0, 7.351, 5.487], [5.536, 0.914, 10.01], [5.835, 0.018, 8.734], [7.57, 8.642, 11.579], [1.862, 1.843, 8.993], [3.276, 1.653, 5.847], [4.276, 7.809, 9.304], [8.527, 2.096, 10.021], [3.551, 4.873, 9.23], [9.958, 6.431, 11.536], [10.226, 5.618, 10.133], [10.332, 4.054, 10.434], [1.03, 6.23, 9.36], [7.012, 6.582, 7.764], [4.775, 1.841, 16.593], [3.934, 6.487, 6.385], [2.795, 8.298, 9.761], [9.583, 1.3, 7.712], [5.411, 6.386, 5.691], [4.66, 1.943, 6.665], [0.157, 7.94, 5.443], [6.974, 6.236, 6.162], [2.498, 10.403, 13.993], [2.969, 2.056, 10.235], [9.959, 2.478, 10.705], [1.915, 0.639, 7.901], [9.534, 1.0, 6.109], [1.792, 3.168, 8.03], [2.84, 7.321, 5.526], [8.152, 7.243, 8.724], [7.395, 0.229, 8.327], [2.162, 9.77, 5.64], [4.149, 7.168, 7.827], [7.429, 4.682, 5.844], [3.195, 5.057, 6.61], [1.643, 8.293, 6.023], [4.272, 9.66, 11.712], [4.63, 6.736, 10.493], [9.048, 9.944, 5.842], [7.467, 2.858, 7.757], [5.706, 3.149, 16.217], [6.106, 4.679, 10.712], [5.361, 0.299, 11.503], [4.41, 3.12, 7.754], [1.981, 0.748, 6.256], [3.505, 2.564, 11.733], [0.548, 1.614, 9.893], [5.348, 9.007, 9.074], [2.467, 2.38, 13.013], [7.337, 3.072, 6.149], [9.196, 7.953, 7.696], [1.437, 8.235, 7.62], [10.398, 8.047, 11.641], [9.244, 3.553, 19.856], [0.444, 8.576, 21.897], [2.177, 0.566, 25.129], [0.425, 6.965, 25.553], [2.199, 3.179, 20.04], [2.181, 9.813, 23.544], [5.437, 8.78, 19.877], [5.678, 9.82, 23.541], [9.176, 0.567, 25.127], [5.678, 7.293, 23.742], [9.316, 9.928, 21.407], [5.677, 0.57, 25.125], [7.44, 3.446, 21.812], [5.712, 3.602, 19.784], [5.677, 2.043, 23.735], [7.464, 2.453, 19.893], [7.429, 8.407, 24.025], [7.428, 4.524, 25.498], [5.677, 5.819, 25.13], [0.429, 3.152, 24.027], [3.929, 4.524, 25.501], [0.536, 0.672, 21.655], [9.116, 4.895, 21.424], [0.296, 2.192, 20.261], [3.666, 1.797, 15.418], [9.169, 6.264, 19.91], [0.489, 2.845, 17.785], [5.599, 6.267, 19.826], [0.428, 4.522, 25.498], [9.178, 7.288, 23.732], [7.408, 9.038, 21.749], [7.431, 6.967, 25.552], [3.903, 5.948, 21.692], [7.428, 3.157, 24.024], [2.178, 7.285, 23.738], [6.022, 1.152, 20.491], [3.926, 8.405, 24.028], [0.428, 7.263, 20.21], [7.428, 9.775, 25.5], [0.426, 9.772, 25.495], [9.422, 8.741, 19.856], [2.178, 2.035, 23.737], [3.665, 0.631, 21.084], [3.84, 8.654, 21.891], [3.926, 6.965, 25.557], [5.702, 4.915, 21.396], [9.179, 2.038, 23.737], [7.395, 6.043, 21.692], [4.019, 3.42, 21.846], [2.203, 4.732, 21.412], [3.927, 3.156, 24.026], [3.887, 7.328, 20.165], [6.932, 7.414, 12.383], [2.096, 9.925, 21.352], [2.177, 5.816, 25.13], [5.677, 4.571, 23.543], [3.927, 1.716, 25.553], [3.929, 9.774, 25.502], [4.119, 2.313, 20.03], [7.426, 1.717, 25.55], [9.175, 9.816, 23.542], [4.068, 1.961, 18.037], [5.484, 9.975, 21.392], [9.178, 4.565, 23.54], [0.428, 1.714, 25.556], [0.41, 3.408, 21.906], [0.89, 0.862, 17.236], [2.107, 8.606, 19.866], [9.177, 5.818, 25.124], [2.494, 4.706, 16.932], [0.428, 8.402, 24.024], [2.18, 4.564, 23.545], [5.96, 4.713, 14.09], [5.76, 0.54, 16.558], [3.775, 7.608, 17.864], [1.245, 0.738, 19.159], [2.78, 8.229, 16.614], [8.891, 1.092, 20.424], [1.296, 7.45, 16.6], [7.398, 7.528, 20.035], [1.079, 1.74, 15.235], [0.136, 5.636, 17.968], [0.842, 4.437, 17.026], [7.438, 9.324, 17.921], [2.176, 6.089, 19.845], [7.665, 5.01, 16.379], [8.358, 4.312, 13.808], [9.836, 2.758, 14.191], [7.083, 3.944, 15.234], [7.564, 1.716, 17.988], [2.39, 9.926, 16.844], [7.884, 10.147, 15.373], [3.542, 7.952, 15.093], [0.449, 5.902, 21.7], [7.129, 5.397, 12.353], [8.009, 2.363, 15.283], [9.586, 0.329, 17.12], [0.156, 4.468, 15.437], [3.039, 8.752, 13.019], [7.616, 0.192, 16.938]]}, "structure_after_r2SCAN": {"cell_angstrom": [10.5, 10.5, 31.0], "elements": "O O O O Si O O Si O Si O Si O O O O O Si Si O O Si Si Si O Si O O O Si O O O Si Si O O O Si O Si O O Si O Si O O Si O O O O O Si O O O O O O Si O Si Si O O O Si O O Si O O Hf O O O O O Hf O Hf Hf O O O Hf Hf O Hf Hf O O Hf Hf O O O O O O O O O Hf O O Hf Hf O O O O O O O Hf O O O Hf Hf Hf O Hf Hf O O O Hf O O O Hf O O O Hf O Hf O Hf O O O O O Tc O O Yb O O Tc O O O O Yb Tc O O O O O Yb O O O Yb Tc", "tags": "1110101011001110101010100111111101010000011100000000000110011100111100011122121222121121222221111111221212212122121121211121112222122112211121221111111111111111111111111111", "positions_angstrom": [[3.84, 4.204, 11.603], [7.724, 8.182, 9.968], [9.911, 2.161, 12.262], [5.884, 2.443, 5.715], [2.468, 1.476, 14.217], [0.564, 1.267, 5.63], [4.851, 1.752, 12.201], [8.22, 1.629, 8.516], [8.858, 5.883, 9.304], [4.616, 5.092, 10.441], [4.979, 0.571, 7.481], [3.121, 4.092, 7.898], [6.839, 10.142, 11.787], [0.234, 8.542, 10.094], [1.152, 8.087, 12.553], [8.508, 2.124, 5.476], [9.113, 8.951, 12.083], [9.2, 8.319, 6.093], [1.357, 7.84, 9.164], [8.0, 7.351, 5.487], [5.576, 0.968, 9.981], [5.835, 0.018, 8.734], [7.58, 8.704, 11.566], [1.862, 1.843, 8.993], [3.276, 1.653, 5.847], [4.279, 7.817, 9.299], [8.533, 2.093, 10.021], [3.558, 4.893, 9.219], [9.867, 6.453, 11.523], [10.216, 5.613, 10.137], [10.293, 4.06, 10.492], [1.017, 6.228, 9.379], [7.012, 6.582, 7.764], [4.794, 2.093, 16.355], [3.934, 6.487, 6.385], [2.789, 8.286, 9.784], [9.583, 1.3, 7.712], [5.411, 6.386, 5.691], [4.66, 1.943, 6.665], [0.157, 7.94, 5.443], [6.974, 6.236, 6.162], [2.504, 10.44, 13.845], [3.006, 2.063, 10.19], [9.958, 2.46, 10.712], [1.915, 0.639, 7.901], [9.534, 1.0, 6.109], [1.792, 3.168, 8.03], [2.84, 7.321, 5.526], [8.152, 7.243, 8.724], [7.395, 0.229, 8.327], [2.162, 9.77, 5.64], [4.149, 7.168, 7.827], [7.429, 4.682, 5.844], [3.195, 5.057, 6.61], [1.643, 8.293, 6.023], [4.304, 9.746, 11.623], [4.646, 6.757, 10.49], [9.048, 9.944, 5.842], [7.467, 2.858, 7.757], [5.682, 3.417, 15.898], [6.163, 4.719, 10.578], [5.4, 0.377, 11.476], [4.41, 3.12, 7.754], [1.981, 0.748, 6.256], [3.537, 2.606, 11.666], [0.567, 1.624, 9.913], [5.346, 9.016, 9.079], [2.433, 2.426, 12.882], [7.337, 3.072, 6.149], [9.196, 7.953, 7.696], [1.437, 8.235, 7.62], [10.374, 8.064, 11.634], [9.203, 3.957, 19.565], [0.407, 9.022, 21.588], [2.121, 1.018, 24.807], [0.369, 7.417, 25.231], [2.16, 3.574, 19.76], [2.125, 10.265, 23.223], [5.371, 9.193, 19.578], [5.622, 10.272, 23.219], [9.12, 1.02, 24.805], [5.622, 7.745, 23.42], [9.266, 10.349, 21.121], [5.621, 1.022, 24.804], [7.396, 3.874, 21.509], [5.68, 4.004, 19.492], [5.621, 2.495, 23.414], [7.425, 2.868, 19.648], [7.373, 8.859, 23.703], [7.372, 4.977, 25.176], [5.621, 6.272, 24.808], [0.373, 3.605, 23.705], [3.873, 4.976, 25.18], [0.466, 1.103, 21.41], [9.08, 5.327, 21.107], [0.25, 2.594, 20.017], [3.692, 1.91, 15.195], [9.159, 6.677, 19.582], [0.48, 3.035, 17.606], [5.557, 6.681, 19.551], [0.372, 4.975, 25.176], [9.122, 7.74, 23.41], [7.357, 9.465, 21.433], [7.375, 7.419, 25.23], [3.856, 6.361, 21.399], [7.372, 3.609, 23.702], [2.122, 7.738, 23.417], [5.991, 1.573, 20.234], [3.87, 8.857, 23.707], [0.393, 7.688, 19.949], [7.372, 10.227, 25.178], [0.37, 10.224, 25.174], [9.406, 9.169, 19.572], [2.122, 2.488, 23.416], [3.637, 1.046, 20.809], [3.779, 9.087, 21.578], [3.87, 7.418, 25.235], [5.66, 5.338, 21.09], [9.123, 2.491, 23.416], [7.364, 6.455, 21.361], [3.978, 3.852, 21.534], [2.157, 5.15, 21.108], [3.871, 3.608, 23.705], [3.84, 7.738, 19.903], [6.958, 7.464, 12.359], [2.03, 10.379, 20.996], [2.121, 6.268, 24.809], [5.621, 5.023, 23.221], [3.871, 2.168, 25.231], [3.873, 10.226, 25.18], [4.093, 2.717, 19.774], [7.37, 2.169, 25.229], [9.119, 10.268, 23.22], [4.092, 2.264, 17.79], [5.421, 10.387, 21.091], [9.122, 5.017, 23.219], [0.372, 2.166, 25.234], [0.357, 3.846, 21.593], [0.922, 1.035, 17.133], [2.07, 8.982, 19.565], [9.121, 6.271, 24.802], [2.577, 4.853, 16.82], [0.372, 8.854, 23.702], [2.124, 5.017, 23.224], [6.088, 4.91, 13.708], [5.82, 0.818, 16.334], [3.77, 7.804, 17.64], [1.318, 1.037, 19.054], [2.822, 8.41, 16.367], [8.852, 1.518, 20.164], [1.398, 7.552, 16.23], [7.357, 7.948, 19.733], [1.115, 1.804, 15.144], [0.182, 5.815, 17.702], [0.927, 4.603, 16.833], [7.418, 9.595, 17.748], [2.12, 6.486, 19.567], [7.586, 5.351, 16.037], [8.472, 4.448, 13.592], [9.872, 2.869, 14.122], [7.083, 4.19, 14.953], [7.588, 2.004, 17.776], [2.37, 10.074, 16.679], [8.014, 10.466, 15.23], [3.716, 8.171, 14.913], [0.399, 6.326, 21.416], [7.444, 5.522, 11.994], [8.04, 2.653, 15.189], [9.606, 0.563, 17.063], [0.33, 4.614, 15.215], [3.05, 8.758, 12.859], [7.641, 0.469, 16.789]]}, "run_times": ["melt and quench of 2 cells with the learned potential PET-MAD, 64 runs (172 atoms): 3,918 to 6,129 s each on 4 vCPUs (AMD EPYC).", "r²SCAN relaxation in VASP, 125 runs (172 atoms): 1,512 to 23,569 s each on 16 vCPUs (AMD EPYC, Intel Xeon).", "HSE06 single point in VASP, 4 runs (172 atoms): 1,584 to 2,868 s each on 16 vCPUs (AMD EPYC).", "r²SCAN relaxation in VASP, with no result as it passed its time limit, 2 runs: 24,004 s each on 16 vCPUs (AMD EPYC)."]}